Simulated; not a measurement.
{"formula": "La3Zn2In", "space_group": "P4/mmm", "property": "phonon-limited electrical resistivity", "method": {"name": "An attempt at harmonic phonons and their coupling to each spin's electrons by linear response in PBEsol, without spin–orbit coupling", "program": "dft", "known_error": "It leaves out magnons and disorder of the spins, and in our tests it gave 0.24 to 0.79 times the measured resistivities of seven magnets that are ordered at 300 K, and Fe's current a polarisation of 21%, against 77% measured in a film (arXiv:2412.20531)."}, "notes": ["It's in PBEsol since we don't run r²SCAN's linear response on magnets."], "caution": "The crystal's structure or ground state is in some doubt; see the notes after the results.", "values": {"resistivity_300K_microohm_cm": null}, "structure": {"cell": {"a": 3.771, "c": 11.781}, "sites": [["La", "1a", 0, 0, 0], ["La", "2g", 0, 0, 0.3149], ["Zn", "2h", 0.5, 0.5, 0.1542], ["In", "1d", 0.5, 0.5, 0.5]], "relaxed_in": "r²SCAN", "starting_structure": "a calculated one from the Alexandria database"}, "ground_state": {"method": "r²SCAN", "program": "dft", "energy_above_hull_meV_per_atom": 21, "magnetic_order": "ferromagnetic", "kind_of_order_is_decided_in_this_method": false}, "notes_on_the_results": {"notes": ["No value is given. PBEsol loses its moments, so the response would be of another state than the ground state's. Either state may be the real one.", "The remaining notes are on the crystal's structure and ground state.", "The magnetic order is undecided, since the lowest states are too close to rank with confidence. DFT often gives a metal weak moments that the real one lacks, so this one's may not be real."]}, "run_times": {"this_property": ["PBEsol single point, 3 runs (6 atoms): from 11 s (50 k-points, spin-polarised) to 39 s (588 k-points, spin-polarised) on 4 vCPUs (Intel Xeon), summing to 67 s.", "PBEsol relaxation (6 atoms, 256 k-points, 5 steps): 27 s on 4 vCPUs (Intel Xeon).", "Together these used 6.3 vCPU-minutes."]}}